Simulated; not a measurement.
{"formula": "CsMgH3", "space_group": "R-3m", "property": "point defect", "of": {"defect": "interstitial Cs"}, "method": {"name": "r²SCAN supercell at one k-point, searched from several starting structures in PBEsol, corrected for its size, and set against HSE06's band edges", "program": "VASP 6.6.1, with our DFT code for the band edges and the permittivity, and pydefect 0.10.1 for the correction"}, "notes": ["Charges from +1 to −1 were calculated, in a supercell of 60 atoms whose images lie 10.3 Å apart. There, at one mean-value k-point, away from Γ, VASP relaxed seven defect structures with PBEsol, and then, with r²SCAN, the best at each charge that the defect held. A relaxation stops, often at its first step in the second functional, once it is predicted to gain under 4 meV more in the first or 8 meV in the second, and that gain is counted. One that runs out of steps may have up to 50 meV left. The size correction (after Kumagai and Oba) uses a static permittivity of 7.9.", "Only its likeliest places were calculated, so a lower one may have been missed. Only the nearest neighbours are listed, so longer bonds may be left out. HSE06 often makes so wide a gap too narrow, by a few tenths of an eV or, in the widest, by over 2 eV, so levels may lie further from one edge or both than is given, and one just inside the true gap may be missed. The edges' error also passes into the formation energies of charged states, and of those with a shallow or localised carrier.", "The remaining notes are on the crystal's structure and ground state.", "The measured crystal that matches it was made under high pressure, and may be only metastable at normal pressure.", "The gap in r²SCAN is typically 20 to 30% too narrow, by our tests."], "caution": "Some of these results are doubtful; see the notes after them.", "values": {"host_band_gap_eV": 3.67, "stable_charges": [1, 0], "further_charges_may_be_stable": true, "transition_levels": [{"charges": "+1/0", "above_valence_band_eV": null, "below_conduction_band_eV": null}], "formation_energy_with_fermi_level_at_valence_band_top_eV": {"+1": 0.24, "0": null}, "formation_energy_with_fermi_level_in_mid_gap_eV": 2.08, "growth_for_these_energies": {"chemical_potentials_from_elements_at_0_K_eV": {"Cs": -0.45}, "in_equilibrium_with": ["elemental Mg", "solid Cs₄Mg₃H₁₀ from the Materials Project"]}, "unpaired_electrons": {"+1": 0, "0": 1}}, "structure": {"cell": {"a": 6.232, "c": 22.249}, "sites": [["Cs", "3a", 0, 0, 0], ["Cs", "6c", 0, 0, 0.2132], ["Mg", "3b", 0, 0, 0.5], ["Mg", "6c", 0, 0, 0.3791], ["H", "9e", 0.5, 0, 0], ["H", "18h", 0.1362, 0.8638, 0.5591]], "relaxed_in": "r²SCAN", "starting_structure": "a measured one, of the deuterated compound, from the Crystallography Open Database"}, "ground_state": {"method": "r²SCAN", "program": "our DFT code", "energy_above_hull_meV_per_atom": 0, "magnetic_order": "none"}, "notes_on_the_results": {"notes": ["Aligned by the mean electrostatic potential, HSE06's valence-band top lies 0.41 eV below r²SCAN's, and its conduction-band bottom 0.02 eV above r²SCAN's, whose gap is 3.25 eV with the supercell's settings. Unless it is said below, a deep level stays put while those edges move, so its depth changes by that edge's shift.", "It isn't known whether the defect can turn negative.", "At a charge of +1, it has 3 H at 2.47 Å, and one Cs atom has moved 1.5 Å away from it. At a charge of 0 the defect has the localised electron. 32% of its orbital is on one Mg, with 11% on one Cs nearby. The Mg's 6 bonds to H, of 1.99 to 2.06 Å, change by between −0.01 and +0.36 Å.", "By these energies the crystal can't form from H₂ at 1000 K and 1 bar (−0.71 eV for H), so the growth that needs the least of that gas is taken, whether or not it is the best. From its element at 0 K, whatever else that would form, it costs 0.45 eV less.", "These further numbers aren't settled. The distortion that traps the electron costs 0.87 eV, so that its light would peak at 2.69 eV.", "At a charge of 0 the electron is loosely trapped. In our tests such ones came out up to 1.1 eV deeper than in HSE06, so that charge's energy and levels aren't settled.", "These numbers aren't settled, and are only for information. With the Fermi level at the valence-band top, the formation energy came out at 3.80 eV at a charge of 0. A localised carrier's energy is from an orbital of the distorted cell without it, and moves with its band edge from r²SCAN to HSE06. Counted from the valence-band top, the runs put the level (+1/0) at 3.57 eV.", "With the Fermi level at the valence-band top, the formation energy is 8.72 eV at a charge of −1. By these runs that charge is never stable, and in a larger cell the defect may not keep it.", "Another form of this crystal is 3 meV per atom lower, so this one may be unstable to a distortion that this supercell can't hold."], "on_the_method": {"known_error": "This sort of defect wasn't checked systematically, but donors' levels deeper than 0.1 eV were 0.4 eV from measured ones on average, and anion vacancies' 0.6 eV; formation energies were 0.5 eV off for Schottky and Frenkel pairs, nearly all in halides, and a like calculation of neutral oxygen vacancies was 0.8 eV off."}}, "run_times": {"this_property": ["Our DFT code, r²SCAN single point (15 atoms, 49 k-points): 6 s on 4 vCPUs (Intel Xeon).", "Our DFT code, HSE06 single point with band energies (15 atoms, 25 k-points, bands at 2 k-points): 21 s on 16 vCPUs (AMD EPYC).", "Our DFT code, r²SCAN single point with band energies (15 atoms, 108 k-points, bands at 4 k-points): 10 s on 4 vCPUs (Intel Xeon).", "Our DFT code, r²SCAN DFPT Γ-point phonons, permittivity and Born charges with their ground state (15 atoms, 49 k-points, further k-points of its own for the field's response): 17 s on 16 vCPUs (AMD EPYC).", "pydefect, finite-size charge corrections, 13 runs: 2 to 4 s each on 4 vCPUs, summing to 34 s.", "Its runs, timed or not, include those on the perfect crystal, and any on an element, but not those behind its hull of competing phases."]}}